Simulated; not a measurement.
{"formula": "Y3SnTe2", "space_group": "C2/c", "property": "Bader charges", "method": {"name": "r²SCAN+rVV10, with Bader's analysis of the density", "program": "our DFT code", "known_error": "In our tests on over 100 crystals, our DFT code's and VASP's mean charges of an element differed by 0.01 e in the median, and by about 0.3 e at most, in perchlorates, where our DFT code's match a calculation with all the electrons."}, "notes": ["A Bader charge is not an oxidation state: in a salt it's usually smaller, and in an alloy it also counts how the atoms share the space.", "Our own script averages the atoms' charges, and gives any maximum of the density on a bond between two like atoms of a non-metal or metalloid to those atoms.", "Electrons between the atoms, as in an electride, count as an atom's unless the density has a maximum there.", "The values leave out spin–orbit coupling."], "structure": {"cell": {"a": 7.577, "b": 13.089, "c": 7.563, "beta": 109.57}, "sites": [["Y", "4c", 0.25, 0.25, 0], ["Y", "8f", 0.2351, 0.0787, 0.4974], ["Sn", "4e", 0, 0.9127, 0.25], ["Te", "4e", 0, 0.2542, 0.25], ["Te", "4e", 0, 0.5823, 0.25]], "relaxed_in": "r²SCAN+rVV10", "starting_structure": "a calculated one from the Alexandria database"}, "values": {"mean_charges_e": {"Y": 1.68, "Sn": -2.04, "Te": -1.5}, "mean_basin_volumes_Å3": {"Y": 17.2, "Sn": 42.5, "Te": 41.2}}, "ground_state": {"method": "r²SCAN+rVV10", "program": "our DFT code", "energy_above_hull_meV_per_atom": 0, "magnetic_order": "none"}, "run_times": {"this_property": ["Our DFT code, r²SCAN+rVV10 single point with Bader charges (12 atoms, 256 k-points): 23 s on 16 vCPUs (AMD EPYC)."]}}